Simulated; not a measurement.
{"conductor": "RhAl (CsCl type)", "space_group": "Pm-3m (221)", "shape": "a free-standing wire along [100]", "atoms_in_the_bare_cut's_repeat": "Al30Rh30", "nominal_diameter_nm_at_r²SCAN's_lattice": 1.84, "series": ["The wires of RhAl (CsCl type) along [100]"], "about": "The ballistic conductance counts the channels that are open along the current, with the atoms at rest. It's the most that this perfect periodic structure could pass, with ideal contacts, and isn't a resistivity: a real line conducts far less once it's longer than a mean free path, and roughness can scatter its surface's states most.", "method": "Plane-wave PAW DFT in VASP, in r²SCAN, PBEsol and RPBE, at 450 eV, with the datasets Al and Rh_pv, about 11 Å of vacuum and no dipole correction. The structure is r²SCAN's, and in PBEsol and RPBE it's scaled evenly to that method's own bulk volume, without being relaxed again. The self-consistent run, which gives the work function, has a Gaussian smearing of 0.06 eV, and k-points that span 60 Å or more. In its fixed potential we took the bands and their slopes at 64 k-points in r²SCAN, on a mesh that is 3 times as fine near the Fermi level. Our own script then continued each level linearly across its cell of that mesh, found the chemical potential at 300 K, and averaged the number of open channels over the electrons' energies. The bulk's values are calculated likewise, along the same direction. The nominal diameter and cross-section are those of a cylinder that holds the conductor's atoms at the bulk's mean volume for an atom. The excess energy is at 0 K, over as much of the bulk crystal as its atoms make. 1 fΩ m² is 10⁻¹⁵ Ω m², and one quantum is 77.5 µS.", "structure_found_by": "Of the round cuts of about this diameter through the crystal, we took the one that breaks the fewest bonds for its girth and keeps near the formula, by a count of bonds and not by DFT. It keeps r²SCAN's bulk lattice along its axis, in the shortest repeat. PBEsol relaxed all its atoms, both as cut and from a shaken start with no symmetry. The shaken one ended no lower, to within 15 meV, so r²SCAN then relaxed the other. Longer repeats and other packings weren't searched, so it needn't be the lowest form, and a real wire might reconstruct or break up. r²SCAN's relaxation has 0.1 eV of smearing, and k-points that span 40 Å or more. With those it also tried a start with parallel moments and one with mixed signs. No moment of 0.1 μB stayed that lowers the cell by 3 meV, so the final runs start with no spin.", "tests": "Our sums gave free electrons' exact conductance within 1% in one, two and three dimensions, but they can miscount at a node or a small gap, usually upwards, unless the mesh there is very fine. Several metals' bulk conductances are within about 1% of those that a second code, our DFT code, gave by another method, and CoSi's and CuAl2's within 3%. A finer mesh moved most tested bulks' by at most about 1%. In six wires, of Cu, Ru, Mo, NiAl, CoSi and NbAs, a cutoff of 600 eV, 5 Å more vacuum or denser k-points in the self-consistent run moved r²SCAN's conductance by at most 1.3%, its excess energy by 0.2% and its work function by 0.09 eV (2%). Two other settings matter more. ", "lab_check": "The conductance hasn't been checked against measurements. The work functions missed our check, on 24 clean faces of ten elements, in films of 1.5 nm or more, against Derry, Kern and Worth's recommended values (as arXiv:1902.07811 quotes them). On average r²SCAN's were 0.28 eV (5.9%) off, PBEsol's 0.20 eV (4.2%) and RPBE's 0.41 eV (8.7%), mostly too low, where our mark was 5%. Their changes between faces were 38 to 43% off, against a mark of 35%, though about 89% had the right sign.", "results": {"r²SCAN": {"ballistic_conductance_along": {"[100]": {"in_quanta_of_2e2_over_h": 14.7, "per_area_of_the_cross_section_per_fOhm_m2": 0.429, "the_bulk's_per_fOhm_m2": 0.469, "over_the_bulk's": 0.916, "quanta_with_the_chemical_potential_shifted_by_eV": {"-0.2": 20.0, "-0.1": 16.4, "+0.1": 16.2, "+0.2": 18.0}, "conductivity_over_the_bulk's_if_all_states_had_one_lifetime": 0.855}}, "density_of_states_at_the_chemical_potential_per_eV_and_atom_of_the_conductor": 0.178, "the_bulk's_density_of_states": 0.217, "work_function_eV": 4.18, "excess_energy_eV_per_atom": 0.416, "excess_energy_per_nominal_surface_J_m2": 2.32}, "PBEsol": {"lengths_scaled_by": 0.9982, "ballistic_conductance_along": {"[100]": {"in_quanta_of_2e2_over_h": 14.9, "per_area_of_the_cross_section_per_fOhm_m2": 0.435, "the_bulk's_per_fOhm_m2": 0.482, "over_the_bulk's": 0.903, "quanta_with_the_chemical_potential_shifted_by_eV": {"-0.2": 19.9, "-0.1": 17.3, "+0.1": 17.5, "+0.2": 18.9}, "conductivity_over_the_bulk's_if_all_states_had_one_lifetime": 0.812}}, "density_of_states_at_the_chemical_potential_per_eV_and_atom_of_the_conductor": 0.21, "the_bulk's_density_of_states": 0.233, "work_function_eV": 4.25, "excess_energy_eV_per_atom": 0.43, "excess_energy_per_nominal_surface_J_m2": 2.41}, "RPBE": {"lengths_scaled_by": 1.0138, "ballistic_conductance_along": {"[100]": {"in_quanta_of_2e2_over_h": 14.6, "per_area_of_the_cross_section_per_fOhm_m2": 0.414, "the_bulk's_per_fOhm_m2": 0.479, "over_the_bulk's": 0.864, "quanta_with_the_chemical_potential_shifted_by_eV": {"-0.2": 19.5, "-0.1": 17.0, "+0.1": 17.8, "+0.2": 18.5}, "conductivity_over_the_bulk's_if_all_states_had_one_lifetime": 0.776}}, "density_of_states_at_the_chemical_potential_per_eV_and_atom_of_the_conductor": 0.213, "the_bulk's_density_of_states": 0.254, "work_function_eV": 4.07, "excess_energy_eV_per_atom": 0.352, "excess_energy_per_nominal_surface_J_m2": 1.91}}, "agreement_on_the_conductance_per_area": {"[100]": {"range_across_methods_as_percent_of_their_mean": 5, "it_is": "below the bulk's in every method"}}, "inside_the_wire": {"about": "In r²SCAN. The shares of the conductance along [100] weigh each state by its projections on the atoms' spheres, which favour d orbitals.", "a_bond_joins_atoms_of_the_ideal_cut_within_A": 3.09, "percent_of_the_bulk's_bonds_lost": 14, "mean_change_in_a_bond's_length_percent": -0.5, "widest_distance_across_between_nuclei_A": 17.7, "percent_of_atoms_that_lost_a_bond": 47, "percent_of_the_conductance_on_those": 64}, "structure_in_r²SCAN": {"repeat_A": [[2.9774, 0.0, 0.0]], "currents'_directions": {"[100]": [1.0, 0.0, 0.0]}, "atoms_A": [["Rh", 0.0, 7.275, 11.113], ["Al", 1.489, 8.766, 12.601], ["Al", 1.489, 5.784, 12.601], ["Rh", 0.0, 7.275, 14.089], ["Al", 1.489, 8.767, 9.613], ["Al", 1.489, 5.783, 9.613], ["Rh", 0.0, 10.228, 11.118], ["Rh", 0.0, 4.322, 11.118], ["Rh", 0.0, 10.228, 14.083], ["Rh", 0.0, 4.322, 14.083], ["Al", 1.489, 8.767, 15.589], ["Al", 1.489, 5.783, 15.589], ["Rh", 0.0, 7.275, 8.112], ["Al", 1.489, 11.732, 12.601], ["Al", 1.489, 2.818, 12.601], ["Rh", 0.0, 7.275, 17.089], ["Rh", 0.0, 10.234, 8.178], ["Rh", 0.0, 4.316, 8.178], ["Al", 1.489, 11.749, 9.623], ["Al", 1.489, 2.801, 9.623], ["Al", 1.489, 11.749, 15.578], ["Al", 1.489, 2.801, 15.578], ["Rh", 0.0, 10.234, 17.024], ["Rh", 0.0, 4.316, 17.024], ["Al", 1.489, 8.793, 6.664], ["Al", 1.489, 5.758, 6.664], ["Rh", 0.0, 13.162, 11.141], ["Rh", 0.0, 1.388, 11.141], ["Rh", 0.0, 13.162, 14.06], ["Rh", 0.0, 1.388, 14.06], ["Al", 1.489, 8.792, 18.538], ["Al", 1.489, 5.757, 18.538], ["Rh", 0.0, 7.275, 5.075], ["Al", 1.489, 11.87, 6.616], ["Al", 1.489, 2.68, 6.616], ["Rh", 0.0, 13.157, 8.203], ["Rh", 0.0, 1.393, 8.203], ["Al", 1.489, -0.211, 12.601], ["Al", 1.489, 14.761, 12.601], ["Rh", 0.0, 13.157, 16.998], ["Rh", 0.0, 1.393, 16.998], ["Al", 1.489, 11.87, 18.586], ["Al", 1.489, 2.68, 18.586], ["Rh", 0.0, 7.275, 20.126], ["Rh", 0.0, 10.29, 5.302], ["Rh", 0.0, 4.26, 5.302], ["Al", 1.489, -0.142, 9.557], ["Al", 1.489, 14.692, 9.557], ["Al", 1.489, -0.142, 15.644], ["Al", 1.489, 14.692, 15.644], ["Rh", 0.0, 10.29, 19.899], ["Rh", 0.0, 4.26, 19.899], ["Al", 1.489, 8.954, 3.897], ["Al", 1.489, 5.597, 3.897], ["Rh", 0.0, 15.96, 11.025], ["Rh", 0.0, -1.41, 11.025], ["Rh", 0.0, 15.96, 14.176], ["Rh", 0.0, -1.41, 14.176], ["Al", 1.489, 8.953, 21.304], ["Al", 1.489, 5.596, 21.304]]}, "run_times": ["r²SCAN relaxation of a bulk crystal, in VASP, 2 runs (2 atoms): 19 to 41 s each on 16 vCPUs (AMD EPYC, Intel Xeon).", "r²SCAN bands of a bulk crystal, in VASP (2 atoms): 330 s on 16 vCPUs (AMD EPYC).", "PBEsol relaxation of a bulk crystal, in VASP, 2 runs (2 atoms): 8 to 13 s each on 16 vCPUs (AMD EPYC).", "PBEsol bands of a bulk crystal, in VASP (2 atoms): 99 s on 16 vCPUs (AMD EPYC).", "RPBE relaxation of a bulk crystal, in VASP, 2 runs (2 atoms): 7 to 17 s each on 16 vCPUs (Intel Xeon).", "RPBE bands of a bulk crystal, in VASP (2 atoms): 109 s on 16 vCPUs (AMD EPYC).", "PBEsol relaxation of a wire, in VASP, 2 runs (60 atoms): 4,097 to 4,271 s each on 32 vCPUs (AMD EPYC).", "r²SCAN relaxation of a wire, in VASP (60 atoms): 3,232 s on 32 vCPUs (Intel Xeon).", "r²SCAN single point of a wire, in VASP, 2 runs (60 atoms): 3,666 to 3,968 s each on 32 vCPUs (AMD EPYC, Intel Xeon).", "r²SCAN bands of a wire, in VASP (60 atoms): 8,973 s on 32 vCPUs (Intel Xeon).", "r²SCAN single point of a bulk crystal, in VASP (2 atoms): 47 s on 16 vCPUs (Intel Xeon).", "PBEsol bands of a wire, in VASP (60 atoms): 8,767 s on 32 vCPUs (AMD EPYC).", "PBEsol single point of a bulk crystal, in VASP (2 atoms): 13 s on 16 vCPUs (Intel Xeon).", "RPBE bands of a wire, in VASP (60 atoms): 7,555 s on 32 vCPUs (AMD EPYC).", "RPBE single point of a bulk crystal, in VASP (2 atoms): 14 s on 16 vCPUs (Intel Xeon)."]}